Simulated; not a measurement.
{"material": "amorphous SiO₂", "defect": "interstitial Au", "method": "These results are calculated by density functional theory, in the hybrid HSE06 unless a key names another functional. The film is modelled by 6 periodic cells, with no surface, which were chosen from 12 for a low energy, a wide gap and few dangling bonds. First the learned potential PET-MAD-S 1.6 quenched them from the melt at about 80 K/ps, with springs to keep hot anions from pairing. r²SCAN then aged each by keeping whichever of over 100 local disturbances lowered it, and r²SCAN+rVV10 relaxed it to zero stress. Plain r²SCAN then relaxed its atoms once more. Each site is a random hollow of a cell. The film only relaxes about the defect, and isn't melted or annealed with it, so an impurity that was there during growth may be bonded otherwise. The search can move the defect by a bond or more, and to another place at each charge. Our plane-wave PAW DFT code relaxed each charge at fixed volume and spin, first in r²SCAN (500 eV) from distorted starts and from the neighbouring charges' structures, and then in HSE06 (450 eV) from the best of those, at the k-point (¼, ¼, ¼), with Γ too for the band edges. Spin–orbit coupling and zero-point motion are left out. Charged cells have Kumagai and Oba's correction, and vertical levels that of Gake et al., both in our own code, with the film's dielectric constants from perturbation theory in r²SCAN, at Γ in one to three of its cells.", "known_error": "In our tests, mostly on vacancies, H and main-group guests in oxides and nitrides, a site's thermodynamic level in HSE06 moved by 0.05 eV in VASP at the same structures (root mean square), by 0.2 in a cell four times as large, and by 0.2 with 60% more starts, which moved a mean of six sites by 0.1. Most hardly moved, and a few by 1 eV or more. Those starts moved HSE06's vertical levels by 0.4 eV, and formation energies in both HSE06 and r²SCAN by 0.2, apart from two sites in Si₃N₄. Where we compared them, HSE06's gaps of such cells lay from about 1.5 eV under measured ones (SiO₂ and AlN) to about 1 over (Nb₂O₅), so whether a level near an edge is in a real film's gap isn't settled.", "check_against_measurements": "In HSE06, eleven vertical levels in amorphous oxides were 0.9 eV from measured absorption, photoemission and detrapping energies (root mean square), which misses our bar of 0.6, though an absorption also has the attraction that these leave out. The error in a change was 1.2 eV, against 2.1 for predicting none. HSE06's thermodynamic levels in two silicate glasses failed against redox potentials in melts: under 80% of pairs were in order, and changes were worse than predicting none. A melt compensates each charge and these cells don't, and the errors follow the defect's charge, by about 1 eV for each unit.", "warnings": ["Some of these results are doubtful; see the notes after them."], "definitions": "A level is the Fermi level at which two relaxed charges are equal in energy, whatever barrier lies between them. A vertical level keeps the atoms of its first charge, and has no attraction between electron and hole. Each method's edges are its own highest filled and lowest empty levels of the same cell with nothing added. They can be tail states, and they and the film's own traps can lie on the miscoordinated atoms that a fast quench leaves. U is the level at which a charge gains an electron less that at which it loses one. It is given only at sites where every carrier is on or beside the defect, and the spin on the Au changes in both steps with no bond between anions made or broken, so its mean needn't be the difference of the mean levels. A carrier counts as spread if under about half of it lies in a sphere of 15 atoms' volume. So small a cell can't hold a shallow, hydrogen-like state. A state with no unpaired electron is spin-restricted. Each method has its own state of each charge, which is the lowest that it found, except that one with a spread carrier has to be 0.7 eV lower to count, and one with a carrier trapped elsewhere 0.5 eV. Charges that weren't tried can be lower, as the film itself can trap further carriers. A bond is any contact within 0.45 Å of the covalent radii's sum that no third atom bridges at over 80°. Formation energies have the Fermi level at the method's own valence edge, and exchange atoms with fcc Au. They leave out what the glass itself gained, where undoing the defect shows a gain. If the Au held all the change, its formal valence would be the charge. An atom's spin or share is that in its Voronoi cell.", "charges_tried": ["+2", "+1", "0", "−1"], "charges_left_out_as_too_large_for_the_cell": ["+3"], "site": "2 of 6", "place_angstrom": [1.02, 0.9, 4.46], "the_host_cells_atoms_by_number_of_bonds_in_r2scan": {"O": {"2": 72}, "Si": {"4": 36}}, "structure_before_relaxing_made_from_the_r2scan_host": {"lattice_angstrom": [[11.727, 0.015, -0.007], [0.015, 11.403, 0.171], [-0.007, 0.171, 11.573]], "positions_angstrom": {"O1": [3.82, 2.45, 1.67], "O2": [4.86, 1.62, 11.24], "O3": [5.85, 9.45, 1.54], "O4": [7.17, 10.68, 3.38], "O5": [0.85, 3.22, 7.81], "O6": [8.36, 8.76, 2.03], "O7": [6.43, 3.31, 5.99], "O8": [9.11, 4.17, 11.43], "O9": [11.18, 3.27, 10.03], "O10": [3.22, 9.47, 1.35], "O11": [8.32, 3.77, 4.19], "O12": [1.16, 5.36, 11.24], "O13": [7.91, 1.78, 7.53], "O14": [8.79, 6.46, 0.84], "O15": [11.63, 5.28, 2.88], "O16": [5.78, 6.83, 11.23], "O17": [3.09, 5.37, 9.44], "O18": [7.32, 2.04, 10.7], "O19": [3.64, 5.29, 0.4], "O20": [8.17, 5.28, 6.36], "O21": [9.35, 11.15, 6.89], "O22": [2.46, 0.52, 0.26], "O23": [4.16, 6.84, 4.23], "O24": [1.59, 3.27, 2.78], "O25": [9.71, 1.6, 11.51], "O26": [4.35, 0.02, 2.32], "O27": [10.11, 4.2, 7.78], "O28": [1.82, 3.36, 5.32], "O29": [9.74, 2.1, 5.67], "O30": [3.39, 2.97, 7.4], "O31": [10.5, 1.63, 8.13], "O32": [2.71, 7.66, 7.98], "O33": [7.91, 6.12, 9.99], "O34": [2.26, 5.29, 6.94], "O35": [10.15, 9.5, 11.03], "O36": [11.37, 3.28, 1.02], "O37": [10.45, 6.17, 10.46], "O38": [9.48, 6.71, 3.33], "O39": [6.07, 1.78, 3.05], "O40": [0.41, 8.67, 6.94], "O41": [2.91, 10.07, 10.35], "O42": [8.49, 11.21, 10.05], "O43": [2.39, 10.21, 7.74], "O44": [5.48, 5.63, 2.1], "O45": [10.49, 5.0, 5.21], "O46": [3.56, 0.79, 8.89], "O47": [9.61, 8.83, 5.98], "O48": [8.69, 1.38, 3.32], "O49": [3.83, 4.37, 3.79], "O50": [10.86, 8.05, 1.54], "O51": [5.88, 4.16, 11.47], "O52": [2.65, 8.63, 5.55], "O53": [0.72, 6.24, 8.84], "O54": [0.58, 7.9, 10.9], "O55": [0.8, 9.96, 0.5], "O56": [4.88, 9.89, 8.46], "O57": [7.2, 9.56, 7.13], "O58": [11.51, 7.32, 4.8], "O59": [6.25, 5.4, 4.52], "O60": [7.83, 11.16, 0.94], "O61": [7.63, 8.71, 10.56], "O62": [7.03, 0.81, 5.27], "O63": [10.34, 6.71, 7.13], "O64": [10.8, 2.86, 3.47], "O65": [5.33, 1.24, 7.14], "O66": [3.54, 1.84, 4.09], "O67": [5.32, 2.93, 9.14], "O68": [4.46, 9.29, 3.81], "O69": [5.12, 8.33, 6.26], "O70": [9.31, 9.15, 8.58], "O71": [6.15, 7.63, 8.66], "O72": [2.7, 3.19, 10.94], "Si73": [8.33, 0.85, 11.11], "Si74": [0.28, 6.41, 10.38], "Si75": [0.06, 3.68, 2.53], "Si76": [5.88, 2.74, 10.65], "Si77": [4.47, 9.85, 2.3], "Si78": [10.8, 6.07, 4.03], "Si79": [5.82, 8.86, 7.63], "Si80": [11.47, 8.79, 0.22], "Si81": [9.37, 1.3, 7.03], "Si82": [6.67, 1.8, 6.49], "Si83": [3.46, 10.57, 8.91], "Si84": [10.33, 3.1, 11.4], "Si85": [8.88, 9.63, 10.06], "Si86": [6.84, 7.34, 10.1], "Si87": [11.11, 3.1, 8.43], "Si88": [3.4, 1.83, 0.23], "Si89": [8.82, 9.66, 7.13], "Si90": [2.02, 8.8, 7.04], "Si91": [7.33, 9.98, 1.93], "Si92": [4.92, 5.55, 3.63], "Si93": [2.36, 10.31, 0.25], "Si94": [4.12, 8.26, 4.99], "Si95": [10.93, 7.91, 6.2], "Si96": [4.49, 1.52, 2.82], "Si97": [7.23, 0.81, 3.68], "Si98": [7.3, 4.45, 5.26], "Si99": [9.41, 2.56, 4.17], "Si100": [9.04, 5.75, 11.09], "Si101": [2.69, 3.24, 3.97], "Si102": [2.24, 6.15, 8.3], "Si103": [2.64, 4.81, 10.9], "Si104": [4.38, 2.0, 8.19], "Si105": [9.36, 7.51, 1.93], "Si106": [5.25, 5.38, 0.51], "Si107": [9.77, 5.28, 6.65], "Si108": [2.07, 3.68, 6.87], "Au109": [1.02, 0.9, 4.46]}}, "gap_in_hse06_ev": 7.51, "gap_in_r2scan_ev": 6.36, "levels": [{"charges": "+2/+1", "above_valence_edge_in_hse06_ev": -0.09, "below_conduction_edge_in_hse06_ev": 7.6, "above_valence_edge_in_r2scan_ev": -0.75, "notes_on_hse06": ["Here it lies below the valence edge, so charge +2 is at best metastable."]}, {"charges": "+1/0", "above_valence_edge_in_hse06_ev": 3.37, "below_conduction_edge_in_hse06_ev": 4.14, "above_valence_edge_in_r2scan_ev": 2.58}, {"charges": "0/−1", "above_valence_edge_in_hse06_ev": 5.39, "below_conduction_edge_in_hse06_ev": 2.12, "above_valence_edge_in_r2scan_ev": 4.17}], "vertical_levels": [{"from_charge": "+2", "to_charge": "+1", "above_valence_edge_in_hse06_ev": 1.93, "below_conduction_edge_in_hse06_ev": 5.58}, {"from_charge": "+1", "to_charge": "0", "above_valence_edge_in_hse06_ev": 4.9, "below_conduction_edge_in_hse06_ev": 2.62}, {"from_charge": "0", "to_charge": "+1", "above_valence_edge_in_hse06_ev": 1.51, "below_conduction_edge_in_hse06_ev": 6.0}, {"from_charge": "0", "to_charge": "−1", "above_valence_edge_in_hse06_ev": 6.09, "below_conduction_edge_in_hse06_ev": 1.42}, {"from_charge": "−1", "to_charge": "0", "above_valence_edge_in_hse06_ev": 3.83, "below_conduction_edge_in_hse06_ev": 3.68}], "u_by_charge_in_hse06_ev": {"+1": 3.46, "0": 2.02}, "states_in_hse06": [{"charge": "+2", "unpaired_electrons": 1, "carriers": "on or beside the defect", "formation_energy_in_r2scan_ev": 1.25, "correction_included_in_hse06_ev": 2.28, "bonds_of_the_added_Au": "O at 2.06, O at 2.06, O at 2.24, O at 2.36 Å", "atoms_with_most_spin": [{"atom": "Au109", "spin": 0.59}, {"atom": "O64", "spin": 0.13, "from_the_added_atom_angstrom": 2.2, "bonds": "Si at 1.64, Si at 1.67, Au at 2.24 Å"}, {"atom": "O5", "spin": 0.11, "from_the_added_atom_angstrom": 2.4, "bonds": "Si at 1.65, Si at 1.66, Au at 2.36 Å"}], "other_minima": [{"uncorrected_energy_over_this_in_hse06_ev": 0.25, "unpaired_electrons": 1}, {"uncorrected_energy_over_this_in_hse06_ev": 0.27, "unpaired_electrons": 1}], "unpaired_electrons_tried_in_either_method": [1], "starts": {"HSE06": 3, "r²SCAN": 16}, "largest_force_ev_per_angstrom": 0.014, "relaxed_positions_of_atoms_that_moved_over_0.15_angstrom": {"O1": [3.67, 2.41, 1.72], "O5": [0.83, 3.12, 7.65], "O7": [6.34, 3.43, 5.99], "O13": [7.94, 1.96, 7.42], "O24": [1.54, 3.3, 2.93], "O28": [1.98, 3.35, 5.4], "O29": [9.83, 1.98, 5.56], "O30": [3.46, 2.98, 7.57], "O48": [8.63, 1.42, 3.18], "O62": [7.08, 0.98, 5.2], "Si99": [9.29, 2.55, 4.07], "Si108": [2.22, 3.73, 7.0], "Au109": [0.08, 2.55, 5.48]}}, {"charge": "+1", "unpaired_electrons": 0, "carriers": "on or beside the defect", "lowest_of_the_charges_tried_at_fermi_levels": "below 3.37 eV", "formation_energy_in_r2scan_ev": 0.51, "correction_included_in_hse06_ev": 0.71, "bonds_of_the_added_Au": "O at 2.41 Å", "other_minima": [{"uncorrected_energy_over_this_in_hse06_ev": 0.08, "unpaired_electrons": 0}], "unpaired_electrons_tried_in_either_method": [0, 2], "starts": {"HSE06": 2, "r²SCAN": 14}, "largest_force_ev_per_angstrom": 0.012, "relaxed_positions_of_atoms_that_moved_over_0.15_angstrom": {"O10": [3.08, 9.46, 1.51], "Au109": [1.34, -2.91, 3.08]}}, {"charge": "0", "unpaired_electrons": 1, "carriers": "on or beside the defect", "lowest_of_the_charges_tried_at_fermi_levels": "above 3.37 eV and below 5.39 eV", "formation_energy_in_r2scan_ev": 3.08, "bonds_of_the_added_Au": "none", "atoms_with_most_spin": [{"atom": "Au109", "spin": 0.84}], "unpaired_electrons_tried_in_either_method": [1], "starts": {"HSE06": 2, "r²SCAN": 28}, "largest_force_ev_per_angstrom": 0.006, "relaxed_positions_of_atoms_that_moved_over_0.15_angstrom": {"Au109": [0.4, -0.45, 3.79]}}, {"charge": "−1", "unpaired_electrons": 0, "carriers": "on or beside the defect", "lowest_of_the_charges_tried_at_fermi_levels": "above 5.39 eV", "formation_energy_in_r2scan_ev": 7.26, "correction_included_in_hse06_ev": 0.15, "bonds_of_the_added_Au": "Si at 2.51 Å", "other_minima": [{"uncorrected_energy_over_this_in_hse06_ev": 0.14, "unpaired_electrons": 0}], "unpaired_electrons_tried_in_either_method": [0], "starts": {"HSE06": 3, "r²SCAN": 19}, "largest_force_ev_per_angstrom": 0.019, "relaxed_positions_of_atoms_that_moved_over_0.15_angstrom": {"O15": [11.59, 5.23, 2.73], "O27": [10.22, 4.3, 7.68], "O47": [9.44, 8.76, 5.96], "O58": [11.65, 7.23, 4.63], "O63": [10.48, 6.82, 6.84], "Si95": [11.01, 8.17, 5.87], "Si107": [9.88, 5.39, 6.52], "Au109": [-0.21, -1.25, 4.29]}}], "notes_on_the_results": {"warnings": ["HSE06 often shares a hole between two O in silica, as at five of our six sites of Al there, where spin resonance finds it on one."]}}